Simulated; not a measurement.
{"fragment": "Mo(acac)3", "formula": "MoC15H21O6", "covered_by": "acac*, 2 in the cell, or 1.1 a nm²", "abbreviations": {"acac": "acetylacetonate, C5H7O2"}, "face": "Mo(110)", "about": "Part of a network of reactions for the thermal atomic layer deposition of Mo on itself. The slab was cut from the crystal at rev-vdW-DF2's lattice (a = 3.149 Å), and is 6.7 Å thick, with its lowest 50% of atoms held. In rev-vdW-DF2's tests of this slab with Cl, CO and an adatom, a finer k-mesh than the energies' moved an energy of adsorption by up to 0.03 eV (1.5%), a wider cell (where the site was the same) by 0.02 eV (0.8%), and more held layers by 0.02 eV (0.9%), where the percentages are of those energies' mean size. ", "method": "Plane-wave PAW DFT in our DFT code. rev-vdW-DF2 made the structures and vibrations, from starts that learned potentials proposed, and r²SCAN+rVV10, optB88-vdW and RPBE are single points on those structures. optB88-vdW is close kin to rev-vdW-DF2, so their agreement shows little. RPBE has no dispersion, so it binds large fragments too weakly, to the slab and to each other. A star marks what is adsorbed. Energies are electronic, with no zero-point energy unless they say so. PET-MAD ran with D3 dispersion. The slab is Mo100, with its lowest 50 atoms held, in a cell of 1.75 nm² by 27.5 Å, with a dipole correction. Its k-mesh is 2×2 shifted for structures and 3×3 for energies, which are extrapolated from a Gaussian smearing of 0.2 eV. Each energy had a search for lower electronic states. rev-vdW-DF2's also tested for a magnet, and the other methods have spin only where it found one. In a bond or a structure the slab's atoms are marked (s) and the layer's (l), and z is from the slab's highest atom under the layer alone. Atoms count as bonded within 1.22 times the sum of their covalent radii plus 0.1 Å, and hollows of different stacking aren't told apart. Wavenumbers are with the slab held still, so by the reduced mass the stretch of a bond to one of its atoms is too low, by up to about half where that atom is much the lighter. The layer is held still too, so the stretch of a heavy atom's bond to one of its light atoms can be several times too low. The layer's copies are spectators, and whatever the equation names is added to them. Every structure has that same count, which stay whole on the slab but are arranged anew, and its energy is taken against the layer alone, as its own search arranged it, which needn't be the lowest way. What is added can squeeze the spectators into the rest of a small cell, which can cost more than on a wide face at this coverage. Only a metal atom that is added, bare or in a complex, may bond to spectators, and not if one of its ligands is their like. Any other bond to one counts as another species, and so as another step. Whether such a layer would form, or last at a process's temperature, isn't tested here.", "the_layer_alone_in_rev-vdW-DF2": {"copies_by_their_bonds": {"C to 1 Mo (×2); C to 2 Mo; O to 2 Mo (×2)": 2}}, "known_errors": ["Against 9 binding energies of H, O and small molecules on Ru, Rh and Ir, derived from measurements, the mean absolute error was 0.33 eV (29% of the mean size) in rev-vdW-DF2, 0.49 (43%) in r²SCAN+rVV10, 0.33 (29%) in optB88-vdW and 0.29 (25%) in RPBE. In rev-vdW-DF2, all of them were too strong. RPBE's error is mostly that of NH₃ and two alkanes, which it binds too weakly or not at all. In rev-vdW-DF2, 7 differences between them of over 0.2 eV (0.61 on average) were 25% off, and 100% had the right sign. So rev-vdW-DF2 missed our pass mark (0.2 eV and 25%, with differences under 50% off and 85% right in sign). Trends between faces are barely tested. No measured case had a halogen, a precursor or a large ligand, or was on Mo or a compound.", "In all 26 whole reactions that were checked against tabulated enthalpies (of metal halides, carbonyls and RuO₄), all four methods put the way from the gaseous precursor to the film too far uphill, by a mean 1.6 to 1.9 eV a molecule (47% to 57% of the mean size). Their spread doesn't show this error, and how it's shared among the steps is unknown.", "That check is of clean faces. Among spectators only two values were checked, water's binding among O on Ru and CO's barrier to burning among O on Rh (with 0.44 of a layer, against the measured 0.5), and the mean absolute error was 0.18 eV (20% of the mean size) in rev-vdW-DF2, 0.33 (37%) in r²SCAN+rVV10, 0.18 (21%) in optB88-vdW and 0.27 (30%) in RPBE. These are too few for a pass.", "A lower arrangement may exist. A fragment that is no step's reactant has seldom had such a start.", "Of 161 random states and tops on covered faces, a search twice as long from another seed found one lower by over 0.1 eV for 29 (18%), by 1.12 eV at most, and only a higher one for 25. It found one for 1 of the 2 that had none.", "In 14 random cases with no spin in the narrower cells, VASP's r²SCAN+rVV10 gave the saddles' heights over their two ends within 0.008 eV of this program's on average (1.0% of their mean size), and 0.04 eV at worst."], "search": "The learned potential PET-MAD relaxed 56 starts, and then 32 changes to the lowest. The starts brought the free molecule down onto the layer or into a hole in it, or took its poses from the clean face, so a lower form may lie behind a barrier. Another learned potential relaxed the lowest again. DFT relaxed 5 of the proposed structures. The given state is from one that was taken from the path of a step.", "reaction": "Mo(acac)3(g) → Mo(acac)3*", "its_energy_eV": {"covered": {"rev-vdW-DF2": -6.12, "r²SCAN+rVV10": -6.37, "optB88-vdW": -5.88, "RPBE": -0.48, "range": "5.89 eV, 125% of their mean size (0.49 eV without RPBE)", "signs": "agree"}, "clean": {"rev-vdW-DF2": -6.83, "r²SCAN+rVV10": -7.29, "optB88-vdW": -6.5, "RPBE": -1.99}}, "rise_from_the_clean_face_eV": {"rev-vdW-DF2": 0.72, "r²SCAN+rVV10": 0.92, "optB88-vdW": 0.62, "RPBE": 1.51, "range": "0.89 eV, 94% of their mean size (0.30 eV without RPBE)", "signs": "agree"}, "entrance": "PET-MAD pressed the molecule through the layer onto the slab and lifted it off in several ways, and DFT relaxed only the highest point of the lowest one or two, with the height of its centre held and springs that keep its bonds from stretching far, which can raise it. A point whose layer then moved by over 0.8 Å is passed over, so the easiest way in may be lower. It lay 5.5 Å from the slab, and at -0.24 eV against the free molecule in rev-vdW-DF2. So no clear barrier over the gas was seen, but the potential may hide one further in. The layer moved by up to 0.5 Å in that relaxation, so a point further in may lie higher.", "in_rev-vdW-DF2": {"bonded": "Mo to 4 Mo; C to 1 Mo (×4); H to 1 Mo (×3); C to 3 Mo; O to 1 Mo (×4); C to 2 Mo (×2); O to 2 Mo", "bonded_on_the_clean_face": "Mo to 4 Mo; H to 1 Mo (×3); C to 2 Mo; O to 1 Mo (×5); C to 1 Mo (×5); C to 3 Mo (×2)", "bonds_to_the_slab_Å": {"Mo1–Mo(s)": [2.61, 2.62, 2.93, 2.97], "C2–Mo(s)": [2.67], "H3–Mo(s)": [2.1], "C6–Mo(s)": [2.6, 2.63, 2.63], "O7–Mo(s)": [2.12], "C8–Mo(s)": [2.25], "C10–Mo(s)": [2.48, 2.69], "H13–Mo(s)": [2.12], "O15–Mo(s)": [2.13], "C20–Mo(s)": [2.26], "O21–Mo(s)": [2.11, 2.21], "C22–Mo(s)": [2.32, 2.33], "H23–Mo(s)": [2.09], "C24–Mo(s)": [2.31], "O29–Mo(s)": [2.14], "O43–Mo(s)": [2.19]}, "own_bonds_Å": {"C2–C6": 1.52, "Mo1–O7": 2.15, "C6–O7": 1.41, "C6–C8": 1.45, "C8–C10": 1.43, "C10–C11": 1.5, "Mo1–O15": 2.1, "C10–O15": 1.39, "C16–C20": 1.51, "C20–O21": 1.39, "C20–C22": 1.49, "C22–C24": 1.47, "C24–C25": 1.51, "Mo1–O29": 2.13, "C24–O29": 1.42, "C30–C34": 1.5, "Mo1–O35": 2.11, "C34–O35": 1.29, "C34–C36": 1.41, "C36–C38": 1.4, "C38–C39": 1.48, "Mo1–O43": 2.08, "C38–O43": 1.32}, "bader_charge_e": -2.87, "bader_charges_e": {"Mo1": 1.38, "C2": -0.02, "C6": 0.28, "O7": -1.08, "C8": -0.17, "C10": 0.33, "C11": -0.03, "O15": -1.1, "C16": 0.03, "C20": 0.34, "O21": -1.11, "C22": -0.32, "C24": 0.3, "C25": 0.04, "O29": -1.08, "C30": 0.02, "C34": 0.75, "O35": -1.13, "C36": -0.04, "C38": 0.61, "C39": -0.05, "O43": -1.16}, "work_function_eV": {"the_layer_alone": 4.14, "with_it": 3.4}, "wavenumbers_cm-1": "36 61 95 103 109 123 133 136 140 153 163 172 186 191 195 198 200 202 210 229 235 244 252 254 266 266 276 287 289 293 301 305 311 316 344 371 375 390 424 440 445 456 461 473 506 507 530 540 543 568 587 615 623 657 705 744 766 790 816 840 884 915 929 936 953 967 978 989 993 994 1005 1008 1016 1023 1025 1045 1063 1089 1133 1156 1166 1195 1199 1249 1252 1279 1307 1325 1326 1337 1342 1348 1349 1360 1368 1373 1401 1414 1418 1420 1422 1426 1433 1439 1459 1489 1497 1524 2487 2503 2528 2640 2722 2886 2890 2922 2944 2946 2997 2998 3001 3018 3029 3036 3043 3052 3059 3071 3099", "to_the_nearest_spectators_Å": ["H19–H(l) 1.97", "H5–H(l) 2.07"], "structure_Å": "Mo1 0.00 0.00 1.94; C2 -2.58 3.61 2.57; H3 -3.47 3.83 1.90; H4 -2.27 4.57 2.98; H5 -3.02 2.99 3.37; C6 -1.41 2.86 1.96; O7 -1.56 1.46 2.06; C8 -0.14 3.50 2.19; H9 -0.17 4.50 2.65; C10 1.16 2.96 1.96; C11 2.34 3.70 2.54; H12 2.68 3.16 3.44; H13 3.28 3.70 1.90; H14 2.09 4.73 2.79; O15 1.38 1.58 1.94; C16 -2.11 -6.25 3.24; H17 -1.49 -6.01 4.12; H18 -2.16 -7.35 3.14; H19 -3.12 -5.87 3.41; C20 -1.49 -5.66 2.00; O21 -0.38 -6.38 1.58; C22 -1.50 -4.20 1.73; H23 -2.53 -3.76 1.91; C24 -0.48 -3.22 2.12; C25 0.35 -3.51 3.35; H26 0.58 -4.59 3.39; H27 1.29 -2.96 3.37; H28 -0.23 -3.25 4.25; O29 -0.97 -1.89 2.04; C30 0.78 0.19 6.28; H31 0.00 -0.49 6.65; H32 1.68 0.07 6.90; H33 0.39 1.21 6.40; C34 1.04 -0.08 4.83; O35 0.03 0.11 4.05; C36 2.31 -0.50 4.41; H37 3.11 -0.52 5.15; C38 2.68 -0.88 3.11; C39 4.09 -1.14 2.74; H40 4.77 -1.23 3.59; H41 4.15 -2.07 2.11; H42 4.45 -0.30 2.10; O43 1.81 -1.01 2.13; Mo(s) -1.83 1.18 -0.02; Mo(s) -1.00 -1.37 -0.04; Mo(s) 0.97 1.29 -0.13; Mo(s) 1.78 -1.31 -0.04; Mo(s) -2.77 3.80 -0.09; Mo(s) -0.04 3.77 -0.05; Mo(s) 2.73 3.81 -0.13; Mo(s) -1.83 -6.47 -0.08; Mo(s) 0.94 -6.49 -0.07; Mo(s) -2.80 -3.88 -0.16; Mo(s) -0.03 -3.87 -0.05; H(l) -4.21 -4.29 3.01; H(l) -4.84 2.31 2.63"}, "run_times": ["a search for a fragment's layers with the learned potential PET-MAD (212 atoms): 4,289 s on 16 vCPUs (AMD EPYC).", "anneals by molecular dynamics, and relaxations with a learned potential, and not DFT (128 atoms): 132 s on one shared H100.", "relaxations with a learned potential, and not DFT, 2 runs (128 to 171 atoms): 2 to 5 s each on one shared H100.", "rev-vdW-DF2 relaxation of a slab in our DFT code, 10 runs (128 to 171 atoms): 343 to 2,584 s each on 16 vCPUs (AMD EPYC, Intel Xeon).", "a run of our DFT code that needed more memory, 3 runs (128 to 171 atoms): 358 to 711 s each on 16 vCPUs (AMD EPYC, Intel Xeon).", "rev-vdW-DF2 single point on a slab in our DFT code, with a search for lower electronic states, 4 runs (128 to 171 atoms): 346 to 742 s each on 32 vCPUs (AMD EPYC, Intel Xeon).", "a search for a fragment's poses with the learned potential PET-MAD (143 atoms): 2,936 s on 16 vCPUs (AMD EPYC).", "a search for a fragment's poses among spectators with the learned potential PET-MAD (171 atoms): 3,036 s on 16 vCPUs (Intel Xeon).", "r²SCAN+rVV10 single point on a slab in our DFT code, with a search for lower electronic states, 3 runs (128 to 171 atoms): 421 to 765 s each on 16 vCPUs (AMD EPYC).", "optB88-vdW single point on a slab in our DFT code, with a search for lower electronic states, 3 runs (128 to 171 atoms): 138 to 195 s each on 16 vCPUs (AMD EPYC).", "RPBE single point on a slab in our DFT code, with a search for lower electronic states, 3 runs (128 to 171 atoms): 96 to 145 s each on 16 vCPUs (AMD EPYC).", "rev-vdW-DF2 single point on a slab in our DFT code, with a search for lower electronic states, 2 runs (128 atoms): 111 to 210 s each on 16 vCPUs (AMD EPYC, Intel Xeon).", "rev-vdW-DF2 force constants of an adsorbate by finite differences in our DFT code, 8 runs (171 atoms): 1,236 to 2,814 s each on 16 vCPUs (AMD EPYC, Intel Xeon).", "rev-vdW-DF2 relaxation with a molecule's height held in our DFT code, with the learned potential PET-MAD choosing the steps, 2 runs (171 atoms): 1,579 to 2,079 s each on 16 vCPUs (AMD EPYC, Intel Xeon).", "r²SCAN+rVV10 single point on a slab in our DFT code, with a search for lower electronic states (171 atoms): 388 s on 32 vCPUs (AMD EPYC).", "optB88-vdW single point on a slab in our DFT code, with a search for lower electronic states (171 atoms): 315 s on 32 vCPUs (AMD EPYC).", "RPBE single point on a slab in our DFT code, with a search for lower electronic states (171 atoms): 228 s on 32 vCPUs (AMD EPYC)."]}